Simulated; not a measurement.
{"formula": "LiFeMoO4Cl", "space_group": "P2_1/m", "property": "infrared spectrum", "method": {"name": "r²SCAN+U (U = 2.5 eV on Fe and 2.7 eV on Mo), from the harmonic vibrations at Γ and the Born charges, with those charges from Berry phases, and with the electronic permittivity in HSE06", "program": "dft", "known_error": "In our tests of r²SCAN on 200 measured infrared and Raman lines of 41 crystals, half of the frequencies were within 1.6% and nine in ten within 7%, soft ones worst, but no intensity was compared with a measurement; none of those tests was on a magnet."}, "notes": ["In our tests HSE06's electronic permittivity was 5% below the measured one in MnO, and 7 to 25% below PBEsol+U's in four oxides.", "By symmetry, the optical modes are 13Ag + 8Bg, seen in Raman spectra alone; and 10Au + 14Bu, seen in infrared spectra alone.", "Only a few kinds of bond are examined in naming a mode's motion, so it may also stretch others.", "The lines are at their harmonic, transverse frequencies. Stability away from Γ wasn't calculated. Intensities are areas, averaged over directions and for a mole of the formula as it's written. A relative one has the largest as 100, and is null where symmetry forbids the line. Brackets give the direction of the field that is absorbed. Only the main shares of the kinetic energy are given.", "The remaining notes are on the crystal's structure and ground state.", "In our tests on oxides, the gap in r²SCAN with a U missed measured ones by 0.5 eV on average, and was about as often too wide as too narrow.", "r²SCAN+U can choose the wrong magnetic order, or give one to a crystal that really has none."], "values": {"infrared_active_lines": 24, "strongest_line_cm-1": 809, "its_intensity_km_per_mol": 1566, "total_intensity_km_per_mol": 5075, "highest_polar_longitudinal_frequency_cm-1": 983, "lines": [{"frequency_cm-1": 82, "symmetry": "Ag", "relative_intensity": null, "raman_active": true, "kinetic_energy": "Mo 39%, O 30%, Cl 27%", "motion": "shifts MoO₄ groups"}, {"frequency_cm-1": 90, "symmetry": "Bg", "relative_intensity": null, "raman_active": true, "kinetic_energy": "O 53%, Mo 23%"}, {"frequency_cm-1": 91, "symmetry": "Ag", "relative_intensity": null, "raman_active": true, "kinetic_energy": "Fe 59%, O 18%"}, {"frequency_cm-1": 104, "symmetry": "Bg", "relative_intensity": null, "raman_active": true, "kinetic_energy": "O 58%, Cl 21%, Fe 16%", "motion": "turns MoO₄ groups"}, {"frequency_cm-1": 113, "symmetry": "Au (∥ b)", "relative_intensity": 0, "raman_active": false, "kinetic_energy": "Cl 63%, O 24%"}, {"frequency_cm-1": 114, "symmetry": "Ag", "relative_intensity": null, "raman_active": true, "kinetic_energy": "Cl 34%, Mo 33%, O 18%"}, {"frequency_cm-1": 114, "symmetry": "Bu (⊥ b)", "relative_intensity": 1, "raman_active": false, "kinetic_energy": "Cl 51%, Fe 28%"}, {"frequency_cm-1": 123, "symmetry": "Bg", "relative_intensity": null, "raman_active": true, "kinetic_energy": "Cl 55%, Fe 23%"}, {"frequency_cm-1": 138, "symmetry": "Ag", "relative_intensity": null, "raman_active": true, "kinetic_energy": "Fe 53%, O 25%, Cl 18%"}, {"frequency_cm-1": 142, "symmetry": "Bu (⊥ b)", "relative_intensity": 4, "raman_active": false, "kinetic_energy": "Fe 41%, Cl 33%, Mo 16%"}, {"frequency_cm-1": 148, "symmetry": "Ag", "relative_intensity": null, "raman_active": true, "kinetic_energy": "O 47%, Mo 27%, Cl 25%"}, {"frequency_cm-1": 149, "symmetry": "Au (∥ b)", "relative_intensity": 11, "raman_active": false, "kinetic_energy": "O 38%, Fe 25%, Li 22%"}, {"frequency_cm-1": 157, "symmetry": "Au (∥ b)", "relative_intensity": 0, "raman_active": false, "kinetic_energy": "Li 59%, O 27%"}, {"frequency_cm-1": 159, "symmetry": "Bg", "relative_intensity": null, "raman_active": true, "kinetic_energy": "O 67%, Mo 18%"}, {"frequency_cm-1": 170, "symmetry": "Bu (⊥ b)", "relative_intensity": 3, "raman_active": false, "kinetic_energy": "O 50%, Fe 37%"}, {"frequency_cm-1": 205, "symmetry": "Bu (⊥ b)", "relative_intensity": 4, "raman_active": false, "kinetic_energy": "Li 45%, O 43%"}, {"frequency_cm-1": 213, "symmetry": "Au (∥ b)", "relative_intensity": 3, "raman_active": false, "kinetic_energy": "O 58%, Li 30%"}, {"frequency_cm-1": 218, "symmetry": "Ag", "relative_intensity": null, "raman_active": true, "kinetic_energy": "Cl 39%, Fe 37%"}, {"frequency_cm-1": 238, "symmetry": "Bu (⊥ b)", "relative_intensity": 16, "raman_active": false, "kinetic_energy": "Cl 79%"}, {"frequency_cm-1": 243, "symmetry": "Ag", "relative_intensity": null, "raman_active": true, "kinetic_energy": "Cl 43%, Fe 28%, O 21%"}, {"frequency_cm-1": 252, "symmetry": "Bu (⊥ b)", "relative_intensity": 14, "raman_active": false, "kinetic_energy": "Li 33%, Fe 26%, O 23%"}, {"frequency_cm-1": 254, "symmetry": "Au (∥ b)", "relative_intensity": 6, "raman_active": false, "kinetic_energy": "Li 79%, O 17%"}, {"frequency_cm-1": 276, "symmetry": "Au (∥ b)", "relative_intensity": 5, "raman_active": false, "kinetic_energy": "O 80%", "motion": "bends MoO₄ groups"}, {"frequency_cm-1": 292, "symmetry": "Bg", "relative_intensity": null, "raman_active": true, "kinetic_energy": "O 53%, Mo 25%, Fe 21%", "motion": "bends MoO₄ groups"}, {"frequency_cm-1": 305, "symmetry": "Bu (⊥ b)", "relative_intensity": 11, "raman_active": false, "kinetic_energy": "O 51%, Li 40%"}, {"frequency_cm-1": 311, "symmetry": "Ag", "relative_intensity": null, "raman_active": true, "kinetic_energy": "O 90%", "motion": "bends MoO₄ groups"}, {"frequency_cm-1": 314, "symmetry": "Au (∥ b)", "relative_intensity": 1, "raman_active": false, "kinetic_energy": "O 72%, Mo 17%", "motion": "bends MoO₄ groups"}, {"frequency_cm-1": 314, "symmetry": "Bu (⊥ b)", "relative_intensity": 4, "raman_active": false, "kinetic_energy": "Li 59%, O 33%"}, {"frequency_cm-1": 329, "symmetry": "Bg", "relative_intensity": null, "raman_active": true, "kinetic_energy": "O 91%", "motion": "bends MoO₄ groups"}, {"frequency_cm-1": 346, "symmetry": "Au (∥ b)", "relative_intensity": 12, "raman_active": false, "kinetic_energy": "O 73%, Fe 20%", "motion": "stretches Fe–O"}, {"frequency_cm-1": 349, "symmetry": "Bu (⊥ b)", "relative_intensity": 4, "raman_active": false, "kinetic_energy": "O 57%, Li 37%", "motion": "bends MoO₄ groups"}, {"frequency_cm-1": 350, "symmetry": "Ag", "relative_intensity": null, "raman_active": true, "kinetic_energy": "O 85%", "motion": "bends MoO₄ groups"}, {"frequency_cm-1": 353, "symmetry": "Au (∥ b)", "relative_intensity": 4, "raman_active": false, "kinetic_energy": "Li 80%"}, {"frequency_cm-1": 366, "symmetry": "Bg", "relative_intensity": null, "raman_active": true, "kinetic_energy": "O 84%, Fe 16%", "motion": "bends MoO₄ groups"}, {"frequency_cm-1": 377, "symmetry": "Bu (⊥ b)", "relative_intensity": 7, "raman_active": false, "kinetic_energy": "O 52%, Li 46%"}, {"frequency_cm-1": 394, "symmetry": "Ag", "relative_intensity": null, "raman_active": true, "kinetic_energy": "O 93%", "motion": "bends MoO₄ groups"}, {"frequency_cm-1": 427, "symmetry": "Bu (⊥ b)", "relative_intensity": 12, "raman_active": false, "kinetic_energy": "O 65%, Li 19%, Mo 15%", "motion": "bends MoO₄ groups"}, {"frequency_cm-1": 767, "symmetry": "Ag", "relative_intensity": null, "raman_active": true, "kinetic_energy": "O 78%, Mo 22%", "motion": "stretches Mo–O antisymmetrically"}, {"frequency_cm-1": 809, "symmetry": "Au (∥ b)", "relative_intensity": 100, "raman_active": false, "kinetic_energy": "O 79%, Mo 20%", "motion": "stretches Mo–O antisymmetrically"}, {"frequency_cm-1": 812, "symmetry": "Bg", "relative_intensity": null, "raman_active": true, "kinetic_energy": "O 80%, Mo 20%", "motion": "stretches Mo–O antisymmetrically"}, {"frequency_cm-1": 825, "symmetry": "Bu (⊥ b)", "relative_intensity": 59, "raman_active": false, "kinetic_energy": "O 81%, Mo 17%", "motion": "stretches Mo–O antisymmetrically"}, {"frequency_cm-1": 868, "symmetry": "Ag", "relative_intensity": null, "raman_active": true, "kinetic_energy": "O 85%", "motion": "stretches Mo–O"}, {"frequency_cm-1": 898, "symmetry": "Bu (⊥ b)", "relative_intensity": 23, "raman_active": false, "kinetic_energy": "O 88%", "motion": "stretches Mo–O"}, {"frequency_cm-1": 947, "symmetry": "Ag", "relative_intensity": null, "raman_active": true, "kinetic_energy": "O 95%", "motion": "stretches Mo–O"}, {"frequency_cm-1": 947, "symmetry": "Bu (⊥ b)", "relative_intensity": 21, "raman_active": false, "kinetic_energy": "O 92%", "motion": "stretches Mo–O"}]}, "structure": {"cell": {"a": 5.061, "b": 6.879, "c": 7.094, "beta": 91.85}, "sites": [["Li", "2a", 0, 0, 0], ["Fe", "2e", 0.3193, 0.25, 0.2505], ["Mo", "2e", 0.5002, 0.25, 0.7632], ["O", "2e", 0.2467, 0.25, 0.9316], ["O", "2e", 0.3526, 0.25, 0.5389], ["O", "4f", 0.2975, 0.5396, 0.2058], ["Cl", "2e", 0.8119, 0.25, 0.2261]], "relaxed_in": "r²SCAN+U (U = 2.5 eV on Fe and 2.7 eV on Mo)", "starting_structure": "a measured one from the Crystallography Open Database"}, "ground_state": {"method": "r²SCAN+U", "program": "dft", "energy_above_hull_meV_per_atom": 0, "magnetic_order": "antiferromagnetic"}, "notes_on_the_results": {"notes": ["The Born charges, as means over directions and each element's atoms, are 1.29 for Li, 2.72 for Fe, 4.09 for Mo, −1.73 for O and −1.17 for Cl. A line's dipole needn't follow from the mean Born charges, since their principal values run from 2.34 to 3.37 for Fe, from −3.67 to −0.59 for O and from −1.76 to −0.80 for Cl."]}, "run_times": {"this_property": ["r²SCAN+U finite-difference Γ-point phonons with their ground state (32 atoms, 36 k-points, spin-polarised): 2.4 h on 16 vCPUs (Intel Xeon).", "r²SCAN+U single point with Berry-phase polarisation, 30 runs (32 atoms, 60 k-points, spin-polarised): 23 s to 3.6 min each on 16 vCPUs, summing to 41 min.", "HSE06 single point (32 atoms, 8 k-points, spin-polarised): 4.1 min on 16 vCPUs (Intel Xeon).", "HSE06 DFPT permittivity and Born charges with their ground state (32 atoms, 8 k-points, further k-points of its own for the field's response, spin-polarised): 6.4 min on 32 vCPUs (AMD EPYC).", "Together these used 54 vCPU-hours."]}}